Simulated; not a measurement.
{"formula": "Mn2CoPt5", "space_group": "Pbam", "property": "electric field gradients and quadrupole couplings", "method": {"name": "r²SCAN", "program": "dft", "known_error": "These runs use the DFT code's usual PAW data, as the ground state did."}, "notes": ["The gradients are for atoms at rest. Vzz is the tensor's principal value of largest size. A coupling is the size of eQVzz/h, for the isotope's tabulated quadrupole moment Q (Stone, IAEA, INDC(NDS)-0833, 2021). A site's number counts its element's sites in the structure's order.", "Spin–orbit coupling is left out, which can move the gradients at and beside Pt. In our tests it moved some heavy elements' by next to nothing, and Bi's in Bi₂Se₃ by over half.", "The gradients are those of the magnetic state, whose order, uneven filling of the orbitals or slight distortion can give a site a gradient or an asymmetry that the structure's symmetry forbids. Where it makes a site's atoms differ, the largest is given. An NQR line leaves out the hyperfine field of that order, which would split it.", "The remaining notes are on the crystal's structure and ground state.", "r²SCAN puts the magnetic metals Cr, Fe and Co too low in energy beside many of their compounds, so one that has been made can seem unstable, most of all where that element is among its competing phases.", "A non-collinear magnetic order, of which none was calculated, may be lower.", "r²SCAN can give a metal moments that are too large, or that the real one lacks, and can choose the wrong order."], "caution": "Some of these results are doubtful; see the notes after them.", "values": {"sites": {"Mn": {"Vzz_1e21_V_per_m2": -0.86, "asymmetry": 0.33, "isotope": "55Mn", "quadrupole_coupling_size_MHz": 6.9, "highest_NQR_line_MHz": 2.03}, "Co": {"Vzz_1e21_V_per_m2": 4.78, "asymmetry": 0.89, "isotope": "59Co", "quadrupole_coupling_size_MHz": 48.5, "highest_NQR_line_MHz": 9.51}, "Pt1": {"Vzz_1e21_V_per_m2": 11.8, "asymmetry": 0.34, "Vzz_axis": "at 45° to its shortest bond (to Mn)"}, "Pt2": {"Vzz_1e21_V_per_m2": 8.19, "asymmetry": 0.49, "Vzz_axis": "at 47° to its shortest bond (to Co)"}, "Pt3": {"Vzz_1e21_V_per_m2": -6.2, "asymmetry": 0.02, "Vzz_axis": "at 52° to its shortest bond (to Co)"}}}, "structure": {"cell": {"a": 5.503, "b": 10.978, "c": 3.861}, "sites": [["Mn", "4g", 0.239, 0.374, 0], ["Co", "2b", 0, 0, 0.5], ["Pt", "2d", 0, 0.5, 0.5], ["Pt", "4g", 0.2331, 0.1179, 0], ["Pt", "4h", 0.0162, 0.7542, 0.5]], "relaxed_in": "r²SCAN", "starting_structure": "a calculated one from the Alexandria database"}, "ground_state": {"method": "r²SCAN", "program": "dft", "energy_above_hull_meV_per_atom": 19, "magnetic_order": "antiferromagnetic"}, "notes_on_the_results": {"notes": ["By Löwdin's projections in the DFT code, Pt1's d orbitals hold 9.08 electrons, and dxy + dx²−y² − (dxz + dyz)/2 − dz² is −0.09, with z along the axis of Vzz; Pt2's d orbitals hold 9.05 electrons, and dxy + dx²−y² − (dxz + dyz)/2 − dz² is −0.05, with z along the axis of Vzz; Pt3's d orbitals hold 9.06 electrons, and dxy + dx²−y² − (dxz + dyz)/2 − dz² is +0.06, with z along the axis of Vzz. These counts move charge from anions to cations, so they compare only between sites with like neighbours, and to about 0.03 electron. A positive imbalance makes Vzz more positive, but uneven p orbitals, which aren't counted, often outweigh it.", "The gradient at Pt1, Pt2 and Pt3 is what is left of large parts that cancel.", "At Mn and Co, a coarser mesh of k-points may change the gradient by up to a quarter, or by 0.04 × 10²¹ V/m² where it is small.", "We haven't compared a gradient at Pt1, Pt2 and Pt3 with measurement, so the known error doesn't cover it.", "Where the asymmetry is near 1, Vzz's sign and axis say little."]}, "run_times": {"this_property": ["r²SCAN single point with electric field gradients (16 atoms, 768 k-points, spin-polarised): 5.8 min on 16 vCPUs (Intel Xeon).", "r²SCAN single point with electric field gradients on a coarser k-mesh as a check (16 atoms, 420 k-points, spin-polarised): 3.1 min on 16 vCPUs (Intel Xeon).", "r²SCAN single point (16 atoms, 420 k-points, spin-polarised): 2.2 min on 16 vCPUs (Intel Xeon).", "Together these used 3.0 vCPU-hours."]}}